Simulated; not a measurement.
{"formula": "IrF5", "space_group": "C2/c", "property": "dielectric response", "method": {"name": "r²SCAN+rVV10 finite displacements for the vibrations and the Born charges, by forces and Berry phases, and HSE06 perturbation theory for the electronic permittivity, at 0 K, in its magnetic order", "program": "dft", "known_error": "In our tests of this method on magnetic insulators in which HSE06 gave a value, most of them with a U, the electronic permittivity was typically 5% from the measured one (12 crystals, whose mean errors reached 10%), and the static one typically 7% (15, many measured at room temperature, whose mean errors reached 21%), but no tested crystal was made of layers or chains or had a moment on a 4d or 5d metal."}, "notes": ["Perturbation theory here doesn't take r²SCAN with spin, so the electronic permittivity is HSE06's, on the same structure.", "The indices and the reflectance, at normal incidence, hold well below the gap and above the vibrations, and the polarisability is by Clausius and Mossotti's relation. A single permittivity is a mean over directions, and the single index and the reflectance follow from the mean electronic permittivity. The principal indices are listed lowest first, and the birefringence is their spread.", "Tensors have x along a and y in the plane of a and b, and a Born tensor is that of the atom at its site's listed position, with a row for each direction of the field. An element's sites are numbered in the structure's order.", "The listed frequencies are harmonic, at Γ and transverse, with each degenerate set given once. Stability away from Γ wasn't calculated.", "The values leave out spin–orbit coupling.", "The remaining notes are on the crystal's structure and ground state.", "Without a U, the gap in r²SCAN+rVV10 of a compound with moments on an open d shell can be several times too narrow.", "The magnetic orders were compared without spin–orbit coupling, which is strong on Ir, and can change which is lowest.", "r²SCAN+rVV10 can choose the wrong magnetic order, or give one to a crystal that really has none."], "caution": "Some of these results are doubtful; see the notes after them.", "values": {"static_permittivity": 4.09, "electronic_permittivity": 3.06, "ionic_permittivity": 1.02, "refractive_index": 1.75, "principal_refractive_indices": [1.651, 1.741, 1.851], "birefringence": 0.2, "reflectance_below_the_gap": 0.074, "electronic_polarisability_Å3_per_formula_unit": 7.34, "static_permittivity_tensor": [[3.89, 0, -0.37], [0, 3.52, 0], [-0.37, 0, 4.85]], "electronic_permittivity_tensor": [[3.09, 0, -0.14], [0, 2.73, 0], [-0.14, 0, 3.37]], "born_charges_e": [{"site": "Ir", "mean": 4.07, "tensor": [[4.23, -0.06, 0.03], [0.19, 3.73, -0.18], [0.03, 0.3, 4.26]]}, {"site": "F1", "mean": -0.97, "tensor": [[-0.6, 0, 0.75], [0, -0.25, 0], [0.76, 0, -2.07]]}, {"site": "F2", "mean": -0.79, "tensor": [[-0.7, -0.55, 0.08], [-0.51, -1.21, 0.11], [0.05, 0.16, -0.46]]}, {"site": "F3", "mean": -0.76, "tensor": [[-1.12, -0.35, -0.47], [-0.32, -0.53, -0.2], [-0.44, -0.27, -0.64]]}], "infrared_active_frequencies_cm-1": [80, 87, 168, 198, 217, 222, 229, 240, 266, 270, 290, 299, 493, 534, 654, 666, 683, 702], "permittivity_that_each_adds": [0.0, 0.02, 0.0, 0.01, 0.07, 0.01, 0.09, 0.15, 0.0, 0.01, 0.04, 0.02, 0.0, 0.27, 0.04, 0.12, 0.16, 0.01], "other_optical_frequencies_cm-1": [83, 116, 120, 135, 169, 177, 250, 271, 271, 373, 509, 532, 563, 680, 692], "highest_polar_longitudinal_frequency_cm-1": 736}, "structure": {"cell": {"a": 9.515, "b": 4.793, "c": 7.165, "beta": 112.44}, "sites": [["Ir", "4a", 0, 0, 0], ["F", "4e", 0, 0.1725, 0.25], ["F", "8f", 0.0955, 0.3181, 0.9514], ["F", "8f", 0.1923, 0.1423, 0.6393]], "relaxed_in": "r²SCAN+rVV10", "starting_structure": "a calculated one from the Alexandria database"}, "ground_state": {"method": "r²SCAN+rVV10", "program": "dft", "energy_above_hull_meV_per_atom": 36, "magnetic_order": "antiferromagnetic"}, "notes_on_the_results": {"notes": ["Of the 1.02 that the ions add to the mean permittivity, 0.27 comes from the vibration at 534 cm⁻¹ (kinetic energy 92% F), 0.16 from that at 683 cm⁻¹ (83% F and 17% Ir) and 0.15 from that at 240 cm⁻¹ (78% F and 22% Ir). The polar vibrations' mean frequency, weighted by what each adds and taken over inverse squares, is 339 cm⁻¹. That leaves out those under 217 cm⁻¹, which together add only 0.04.", "The lowest optical vibration's kinetic energy is 72% Ir and 28% F, and the highest one's 83% F and 17% Ir.", "Where the gap without exact exchange is narrow or closed, as it is here, HSE06's electronic permittivity can be far off.", "The structure's symmetry forbids piezoelectricity.", "For comparison, the crystal was relaxed again and calculated wholly in PBEsol, with a U of 2.5 eV on Ir, without dispersion forces. Its volume there is 26.1% larger. Its gap on the k-mesh is then 0.67 eV. That gives a mean electronic permittivity of 2.99 and a static one of 3.66, with the lowest vibration at 44 cm⁻¹. That relaxation, and any run in PBEsol with phonons or Berry phases, count in this record's times, but not in its values.", "The remaining notes are on the crystal's structure and ground state.", "By the formula's charges, its Ir has four 5d electrons, and in an octahedron spin–orbit coupling usually leaves such an ion with no moment (J = 0). So the real crystal may well have no moments on Ir, and no order of them. In our tests K₂OsBr₆ and Ba₂YIrO₆ kept their moments even with the coupling, though both are really non-magnetic (Warzanowski et al., doi:10.1103/PhysRevB.108.125120, 2023; and Hammerath et al., arXiv:1707.06027, 2017)."]}, "run_times": {"this_property": ["r²SCAN+rVV10 finite-difference Γ-point phonons with their ground state (24 atoms, 140 k-points, spin-polarised): 19 min on 16 vCPUs (Intel Xeon).", "r²SCAN+rVV10 single point with Berry-phase polarisation, 19 runs (24 atoms, 192 k-points, spin-polarised): 21 s to 2.2 min each on 16 vCPUs, summing to 28 min.", "HSE06 single point (24 atoms, 36 k-points, spin-polarised): 98 s on 16 vCPUs (Intel Xeon).", "HSE06 DFPT permittivity and Born charges with their ground state (24 atoms, 36 k-points, further k-points of its own for the field's response, spin-polarised): 22 min on 32 vCPUs (Intel Xeon).", "PBEsol+U single point, 4 runs (24 atoms, spin-polarised): from 18 s to 31 s (both of those: 36 k-points) on 4 vCPUs (Intel Xeon), summing to 89 s.", "PBEsol+U single point (24 atoms, 96 k-points, spin-polarised): 21 s on 16 vCPUs (Intel Xeon).", "PBEsol+U search for the lowest filling of the orbitals, 2 runs (24 atoms, spin-polarised, light settings): 12 s (9 k-points) and 3.2 min (12 k-points) on 4 vCPUs (Intel Xeon).", "PBEsol+U relaxation, 3 runs (24 atoms, spin-polarised): from 13 s (48 k-points, 2 steps) to 37 s (72 k-points, 13 steps) on 16 vCPUs (Intel Xeon), summing to 74 s.", "PBEsol+U single point with band energies, 2 runs (24 atoms, 96 k-points, spin-polarised): 26 s (bands at 27 k-points) and 44 s (bands at 93 k-points) on 16 vCPUs (Intel Xeon).", "PBEsol+U DFPT Γ-point phonons, permittivity and Born charges with their ground state (24 atoms, 96 k-points, further k-points of its own for the field's response, spin-polarised): 5.0 min on 16 vCPUs (Intel Xeon).", "Together these used 27 vCPU-hours."]}}